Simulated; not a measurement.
{"guest": "B", "face": "C54-TiSi₂(111)", "about": "B in place of Si, from the face inwards. That bears on whether it gathers at the face of a growing film of TiSi2, or is buried in it. The face was cut from the crystal with a = 4.81, b = 8.27, c = 8.54 Å, with Si outermost.", "method": "Plane-wave PAW DFT in VASP 6.6.1, with its usual datasets at 450 eV. rev-vdW-DF2 made the structures, from the proposals of the learned potential PET-MAD. RPBE, BEEF-vdW and r²SCAN+rVV10 are single points on those, with all lengths scaled to each one's own lattice. The face is an ideal one, in a small cell with no other defect, and energies are electronic unless they say otherwise. The slab is Ti18Si36, 10.6 Å thick with its lowest 15 atoms held, in a cell of 0.68 nm² by 24.4 Å. Its k-mesh is 3×2 shifted for structures and 5×4 shifted for energies, which are extrapolated from a Gaussian smearing of 0.2 eV, and have a dipole correction. The slab's runs have no spin, and each state was tested for a magnet from one start in rev-vdW-DF2. As the clean slab relaxed, an atom moved by 1.07 Å from the ideal cut. Against rev-vdW-DF2's, lengths are +0.7% in RPBE, -0.1% in BEEF-vdW, -0.4% in r²SCAN+rVV10. The guest is counted from BH3 less 3/2 H2, in the gas, and the atom that it replaces from solid Si, which needn't be in equilibrium with this compound.", "search": "One Si atom was replaced in each of 4 of its planes. At each site, PET-MAD relaxed 32 starts up to 1.5 Å off the site, and DFT the lowest one or two that stayed within 2.4 Å of it and left the other atoms on theirs. Any structure in which whole planes of the film had slid was set aside, even if lower, since these values are for the unfaulted film. The guest may be lower between the atoms, on top of the face, or where a neighbour has filled the site, none of which is sought here, and nor is any barrier.", "known_errors": ["Our check against measurements, mostly quoted ones, had only lone atoms in pure metals, with no halogen and only two on a lattice site. It added the interstitials' zero-point energies. For the deepest H's energy against the enthalpy of solution in the bulk, in 14 cases (H), rev-vdW-DF2 was off by a mean 0.11 eV (24% of their mean size), and by 21% in the changes between them, which met our mark. The first figure is 42% in RPBE, 52% in BEEF-vdW and 23% in r²SCAN+rVV10. For the face's state against the deepest, beside the enthalpy of segregation, in 15 cases (C, S, Si and H), rev-vdW-DF2 was off by a mean 0.29 eV (23% of their mean size), and by 56% in the changes between them, which missed our mark. The first figure is 25% in RPBE, 25% in BEEF-vdW and 30% in r²SCAN+rVV10. Those on a lattice site were off by 0.70 eV (50%) and 0.75 eV (79%), against measurements that we had marked beforehand as weak.", "In random samples, the differences between a case's states and tops moved by a mean 0.01 eV (1% of their mean size) and at most 0.10 eV, in 174 cases, with two more k-points each way in rev-vdW-DF2. Lone atoms' formation energies then moved by a mean 0.01 eV (1% of their mean size) and at most 0.14 eV, in 171 cases. The Bader charges' grid wasn't tested.", "Our DFT code, a second code with its own datasets, differed on the energies between states and tops by a mean 0.02 eV (1% of their mean size) and at most 0.14 eV, in 122 cases, and in r²SCAN+rVV10 by a mean 0.02 eV (1% of their mean size) and at most 0.15 eV, in 122 cases. It didn't repeat the formation energies.", "On lattice sites, a larger slab moved those differences in rev-vdW-DF2 by a mean 0.11 eV (13% of their mean size) and at most 0.53 eV, in 18 cases, and the formation energies by a mean 0.09 eV (5% of their mean size) and at most 0.59 eV, in 20 cases.", "Between the atoms, a larger slab moved those differences in rev-vdW-DF2 by a mean 0.08 eV (4% of their mean size) and at most 0.37 eV, in 9 cases, and the formation energies by a mean 0.05 eV (4% of their mean size) and at most 0.20 eV, in 9 cases.", "With three times the starts, on the same potential, 1 of 119 states and 1 of 15 tops were new or over 0.05 eV lower."], "sites": [{"site_under_the_outermost_atoms_Å": 0.0, "the_guest_lies": "in the site", "formation_energy_eV": {"rev-vdW-DF2": -0.2, "RPBE": -0.04, "BEEF-vdW": -0.11, "r²SCAN+rVV10": -0.24, "range": "0.20 eV, 136% of their mean size", "signs": "agree"}, "energy_over_that_at_4.4_Å_eV": {"rev-vdW-DF2": -0.51, "RPBE": -0.61, "BEEF-vdW": -0.62, "r²SCAN+rVV10": -0.65, "range": "0.14 eV, 23% of their mean size", "signs": "agree"}, "in_rev-vdW-DF2": {"move_off_the_site_Å": 0.62, "height_over_the_clean_face's_outermost_atoms_Å": -0.56, "nearest_neighbours_Å": {"Si": [1.95, 2.02], "Ti": [2.36, 2.4]}, "bader_charge_e": -1.53, "largest_move_of_a_film_atom_Å": 0.15, "it_and_its_neighbours_Å": "B 0.00 0.00 -0.56; Si -0.04 -0.03 -2.51; Si 0.13 2.02 -0.52; Ti 1.42 -1.84 -0.95; Ti -2.16 0.96 -0.96"}}, {"site_under_the_outermost_atoms_Å": 0.6, "the_guest_lies": "in the site", "formation_energy_eV": {"rev-vdW-DF2": -0.17, "RPBE": 0.01, "BEEF-vdW": -0.09, "r²SCAN+rVV10": -0.19, "range": "0.20 eV, 174% of their mean size", "signs": "too near zero to tell"}, "energy_over_that_at_4.4_Å_eV": {"rev-vdW-DF2": -0.48, "RPBE": -0.56, "BEEF-vdW": -0.6, "r²SCAN+rVV10": -0.6, "range": "0.12 eV, 21% of their mean size", "signs": "agree"}, "in_rev-vdW-DF2": {"move_off_the_site_Å": 0.52, "height_over_the_clean_face's_outermost_atoms_Å": -1.13, "nearest_neighbours_Å": {"Si": [2.06, 2.28], "Ti": [2.33, 2.37, 2.4]}, "bader_charge_e": -1.23, "largest_move_of_a_film_atom_Å": 0.76, "it_and_its_neighbours_Å": "B 0.00 0.00 -1.13; Si 0.22 -1.75 -0.06; Si 0.75 0.77 -3.14; Ti 1.55 1.74 -0.95; Ti -1.46 1.76 -1.74; Ti -2.15 -1.06 -0.96"}}, {"site_under_the_outermost_atoms_Å": 3.1, "the_guest_lies": "beside or over the vacancy, rather than in it", "formation_energy_eV": {"rev-vdW-DF2": 0.43, "RPBE": 0.63, "BEEF-vdW": 0.63, "r²SCAN+rVV10": 0.44, "range": "0.20 eV, 38% of their mean size", "signs": "agree"}, "energy_over_that_at_4.4_Å_eV": {"rev-vdW-DF2": 0.12, "RPBE": 0.07, "BEEF-vdW": 0.12, "r²SCAN+rVV10": 0.03, "range": "0.09 eV, of values near zero", "signs": "too near zero to tell"}, "in_rev-vdW-DF2": {"move_off_the_site_Å": 1.24, "height_over_the_clean_face's_outermost_atoms_Å": -2.45, "nearest_neighbours_Å": {"Si": [2.04, 2.09, 2.18], "Ti": [2.44]}, "bader_charge_e": -1.44, "largest_move_of_a_film_atom_Å": 0.26, "it_and_its_neighbours_Å": "B 0.00 0.00 -2.45; Si -1.74 -0.09 -3.50; Si -0.14 0.03 -0.36; Si -0.21 -2.17 -2.33; Ti 2.06 -1.12 -1.78"}}, {"site_under_the_outermost_atoms_Å": 4.4, "the_guest_lies": "in the site", "formation_energy_eV": {"rev-vdW-DF2": 0.31, "RPBE": 0.56, "BEEF-vdW": 0.51, "r²SCAN+rVV10": 0.41, "range": "0.25 eV, 56% of their mean size", "signs": "agree"}, "in_rev-vdW-DF2": {"move_off_the_site_Å": 0.29, "height_over_the_clean_face's_outermost_atoms_Å": -4.67, "nearest_neighbours_Å": {"Si": [2.25, 2.25, 2.48], "Ti": [2.42, 2.51, 2.58, 2.61]}, "bader_charge_e": -0.89, "largest_move_of_a_film_atom_Å": 0.43, "it_and_its_neighbours_Å": "B 0.00 0.00 -4.67; Si 0.67 0.75 -2.66; Si -0.13 -1.91 -5.86; Ti 1.48 1.91 -4.71; Si 0.69 0.91 -6.88; Ti -2.32 -0.98 -4.69; Ti -1.51 1.88 -5.59; Ti 2.20 -1.03 -5.62"}}], "run_times": ["rev-vdW-DF2 single points on a crystal at several volumes in VASP, 2 runs (2 to 6 atoms): 395 to 784 s each on 16 vCPUs (AMD EPYC).", "RPBE single points on a crystal at several volumes in VASP, 2 runs (2 to 6 atoms): 23 to 281 s each on 16 vCPUs (AMD EPYC).", "BEEF-vdW single points on a crystal at several volumes in VASP, 2 runs (2 to 6 atoms): 395 to 917 s each on 16 vCPUs (AMD EPYC).", "r²SCAN+rVV10 single points on a crystal at several volumes in VASP, 2 runs (2 to 6 atoms): 367 to 1,004 s each on 16 vCPUs (AMD EPYC).", "a search with the learned potential PET-MAD, 5 runs (54 atoms): 48 to 70 s each on 16 vCPUs (AMD EPYC).", "rev-vdW-DF2 relaxation of a slab in VASP, with the learned potential PET-MAD choosing the steps, 9 runs (54 atoms): 417 to 2,331 s each on 16 vCPUs (AMD EPYC).", "rev-vdW-DF2 single point on a slab in VASP, with Bader's charges by critic2, 5 runs (54 atoms): 562 to 878 s each on 16 vCPUs (AMD EPYC).", "RPBE, BEEF-vdW and r²SCAN+rVV10 single points on a slab in VASP, 5 runs (54 atoms): 1,650 to 3,073 s each on 16 vCPUs (AMD EPYC, Intel Xeon).", "rev-vdW-DF2 test for spin in VASP, 5 runs (54 atoms): 737 to 1,102 s each on 16 vCPUs (AMD EPYC).", "rev-vdW-DF2 relaxation of a molecule, and its single points in four functionals, in VASP, 2 runs (2 to 4 atoms): 132 to 462 s each on 16 vCPUs (AMD EPYC)."]}